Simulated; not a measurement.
{"property": "core-level binding energies and their shifts (XPS)", "surface": "fluorinated bixbyite In₂O₃(111), with 3.4 bridging F per nm²", "species": "Hacac (acetylacetone (enol)), after a reaction on the surface. It is split into C5H7O2 (bonded to the surface's In) and H (bonded to the surface's O). Within the adsorbate 1 O–H bond opened.", "structure_from": "r²SCAN+rVV10 in our DFT code relaxed it, after a search with a learned potential. That search was for the whole adsorbate and met this product on the way, so other products may lie lower, and the barrier to it wasn't calculated. In that functional it lies at -1.91 eV from the clean slab and the free adsorbate.", "series": ["Core levels of the products of the adsorption of Hacac on fluorinated crystalline oxides, changing the oxide", "Core levels of the products of the adsorption of Hacac on bixbyite In₂O₃(111), changing how the surface is ended"], "slab": "The slab was cut from the bulk crystal, with 3 trilayers, of which the lowest is held. Some of the top layer's O were each exchanged for two F, at places that were sought with the learned potential PET-MAD and ranked in r²SCAN+rVV10. Its back has the same ending, which is held too. Here its cell has 12 F, 68 O, 48 In, 5 C and 8 H in all, on 1.78 nm², which makes 0.56 of the added species per nm².", "definition": "A binding energy is the energy that takes one electron out of that atom's core shell, with the other electrons relaxed and the nuclei held, as in the main line of an X-ray photoelectron spectrum (XPS). It counts from the clean face's vacuum level, with the substrate's own lines held where they are on the clean face, as spectra are aligned in practice. A measured spectrum counts from the sample's Fermi level, and so lies several eV lower, so it's the distances between the lines here, the substrate's included, that compare with one. A shift is this line less the other, so that a positive one is a higher binding energy. Its initial-state part is the change in the depth of the shell's Kohn–Sham level without a hole, and its final-state part is the rest, which is negative where the hole is better screened. Satellites, multiplets and vibrations are left out.", "method": "Plane-wave PAW DFT in VASP 6.6.1, in r²SCAN, HSE06 and PBEsol, all on that one structure, with a cutoff of 450 eV, real-space projectors, Gaussian smearing of 0.05 eV, the Γ point, and the Coulomb kernel cut off across the vacuum. The PAW files are F, O, In_d, C and H. Each energy is the difference of two self-consistent total energies, with and without the hole (ΔSCF). The hole is spherical and has no spin, and the rest of the core is frozen. The runs have no spin. The electron leaves the slab. Our own classical correction turns the thin slab, with a hole in every cell, into a thick solid with one hole. It treats the hole as a charge in a layered dielectric (after Komsa and Pasquarello, Phys. Rev. Lett. 110, 095505, 2013), whose permittivity is the slab's own answer to a field in r²SCAN. With a hole the bands' fillings are held, with few or no empty bands, so VASP's warnings of too few bands and of their order are expected. The energy is minimised until a step gains under 3 meV, or for at most 16 steps (twice, if those still gain over 30), in PBEsol from the ground state's orbitals, and then in each other functional from the last one's. That aims at the state which grows out of the ground state, though where the hole pulls an empty level down, electrons can drift into it. Charges are Bader's, from critic2, and count the hole's own. They're only a rough guide to a shift, since a hole makes its atom's basin swell, and the border between two atoms of one element moves easily. So a species' gain of Bader electrons overstates what the hole draws from the slab, most of all where its atom is bonded to the surface. A bond here is a distance within about 0.4 Å of the sum of two covalent radii.", "scale": "The calculation gives only differences, so each functional is made to match one measured line of each element, which no shift depends on: O 1s at 539.9 eV in H2O gas (as given by Ozaki et al., 2016); C 1s at 290.84 eV in CH4 gas (as given by Wang and Chong, 2025); In 3d5/2 at 443.9 eV from the Fermi level in indium (as given by the X-Ray Data Booklet), with HSE06 made to match r²SCAN on InMe3 gas instead. ", "known_errors": "Our lab check was on OH, water and small molecules on oxides, half of them on TiO₂. r²SCAN missed 14 measured shifts between two lines of one element in one sample by 0.30 eV on average, or 11% of their mean size (HSE06 by 0.31 eV and PBEsol by 0.29 eV), and by 1.1 at most, and had the right sign in 14 of the 14 of 0.2 eV or more. It missed 4 distances between lines of unlike elements by 0.34 eV on average, or 0.16% (HSE06 by 0.26 eV and PBEsol by 0.53 eV), and by 0.5 at most. That met our own marks. It had no case like this one, with such a species on this sort of substrate, so these values' errors may be larger. The scale of In is set in a metallic crystal, and carries over to other materials less well. On such scales r²SCAN's binding energies of gases were off from measurements by -0.1 to +0.1 eV for Sn, -1.2 to -0.3 eV for Ti, -1.1 to -0.3 eV for Cr, +0.3 to +0.4 eV for Fe and +0.2 to +0.9 eV for Co (at most 0.3%), and no other element was tested. A distance between such a line and another element's has that error too, and shifts between like compounds should be surer. On the molecules by which we chose the PAW files, r²SCAN's shifts differed on average from those of all-electron PySCF, whose whole core relaxes, by 0.03 eV for O (2%; 8 molecules; 0.05 eV in the final-state part alone), 0.05 eV for C (1%; 10 molecules; 0.03 eV in the final-state part alone) and 0.04 eV for In (2%; 3 molecules; 0.08 eV in the final-state part alone). In tests on a few insulators and semiconductors, a line moved by 0.03 eV on average and 0.16 at most with the holes twice as far apart, at the same coverage (21 holes, in PBEsol); by 0.03 eV on average and 0.10 at most with a thicker slab (9 holes, in PBEsol); by 0.01 eV on average and 0.08 at most with a finer k-mesh (15 holes, in PBEsol); by 0.03 eV on average and 0.13 at most with a cutoff of 600 eV and exact projectors (9 holes, in r²SCAN). Between our thin slabs of one compound, the distance of the substrate's own lines from each other varies by up to about 0.4 eV (0.7 in SrTiO₃). No shift of a surface species from a free molecule was checked against measurements, and such a one also has the error of the face's vacuum level. The lines are for this coverage, and include the field of the species in the other cells. In three PBEsol tests outside metals, a quarter of the coverage moved a line by 0.14 to 0.37 eV, or 14 to 27% of the species' change to the vacuum level. A line also depends on its structure: bonds 0.02 Å shorter moved one molecule's Hf 4f by 0.22 eV.", "substrate": {"about": "Its own lines are of a hole on one atom near the clean slab's middle, which is only 4 Å under its outermost atoms, moved by their initial-state shifts to the mean of that element's atoms there.", "binding_energy_eV": {"In 3d5/2": {"r²SCAN": 449.79, "HSE06": 449.83, "PBEsol": 449.72}, "O 1s": {"r²SCAN": 535.39, "HSE06": 535.37, "PBEsol": 535.58}}, "standard_deviation_of_those_atoms'_levels_in_r²SCAN_eV": {"In": 0.29, "O": 0.25}, "electronic_permittivity_in_the_slab's_middle_in_r²SCAN": 4.3, "change_of_the_vacuum_level_from_the_clean_face's_in_r²SCAN_eV": -0.59}, "lines": [{"line": "O 1s", "atom": "O1", "which_is": "O in C5H7O2, bonded to C, and to In of the surface", "atoms_like_it_with_itself": 2, "bond_lengths_ang": {"C": [1.28], "surface In": [2.21]}, "height_over_the_clean_face's_outermost_heavy_atom_ang": 0.2, "binding_energy_eV": {"r²SCAN": 536.86, "HSE06": 536.8, "PBEsol": 536.91}, "shifts": [{"from": "the substrate's own line", "eV": {"r²SCAN": 1.47, "HSE06": 1.43, "PBEsol": 1.33}, "initial-state_part_in_r²SCAN_eV": 0.57, "final-state_part_in_r²SCAN_eV": 0.9}, {"from": "free Hacac's O bonded to C", "eV": {"r²SCAN": -0.35, "HSE06": -0.39, "PBEsol": -0.42}, "initial-state_part_in_r²SCAN_eV": 1.14, "final-state_part_in_r²SCAN_eV": -1.49}], "in_r²SCAN": {"bader_charge_without_and_with_the_hole_e": [-1.23, -0.74], "species'_gain_of_bader_electrons_with_the_hole": 0.2, "range_of_the_like_atoms'_initial-state_shifts_from_this_one_eV": [0.0, 0.11], "correction_for_the_hole's_images_already_included_eV": 1.95}}, {"line": "C 1s", "atom": "C2", "which_is": "C in C5H7O2, bonded to O and 2 C", "atoms_like_it_with_itself": 2, "bond_lengths_ang": {"O": [1.28], "C": [1.4, 1.5]}, "height_over_the_clean_face's_outermost_heavy_atom_ang": 1.3, "binding_energy_eV": {"r²SCAN": 292.31, "HSE06": 292.51, "PBEsol": 292.24}, "shifts": [{"from": "free Hacac's C bonded to O and 2 C (the mean of 2 such atoms, at 292.87 eV in r²SCAN)", "eV": {"r²SCAN": -0.56, "HSE06": -0.54, "PBEsol": -0.61}, "initial-state_part_in_r²SCAN_eV": 0.78, "final-state_part_in_r²SCAN_eV": -1.34}], "in_r²SCAN": {"bader_charge_without_and_with_the_hole_e": [0.72, -0.37], "species'_gain_of_bader_electrons_with_the_hole": 0.2, "range_of_the_like_atoms'_initial-state_shifts_from_this_one_eV": [0.0, 0.08], "correction_for_the_hole's_images_already_included_eV": 2.02}}, {"line": "C 1s", "atom": "C3", "which_is": "C in C5H7O2, bonded to 3 H and C", "atoms_like_it_with_itself": 2, "bond_lengths_ang": {"H": [1.09, 1.09, 1.1], "C": [1.5]}, "height_over_the_clean_face's_outermost_heavy_atom_ang": 1.9, "binding_energy_eV": {"r²SCAN": 290.22, "HSE06": 290.27, "PBEsol": 290.18}, "shifts": [{"from": "free Hacac's C bonded to 3 H and C (the mean of 2 such atoms, at 291.05 eV in r²SCAN, which lie from 290.88 to 291.21)", "eV": {"PBEsol": -0.86}, "initial-state_part_in_r²SCAN_eV": 0.35, "final-state_part_in_r²SCAN_eV": -1.17}], "in_r²SCAN": {"bader_charge_without_and_with_the_hole_e": [-0.07, -1.16], "species'_gain_of_bader_electrons_with_the_hole": 0.12, "range_of_the_like_atoms'_initial-state_shifts_from_this_one_eV": [0.0, 0.23], "correction_for_the_hole's_images_already_included_eV": 2.06}}, {"line": "C 1s", "atom": "C4", "which_is": "C in C5H7O2, bonded to H and 2 C", "atoms_like_it_with_itself": 1, "bond_lengths_ang": {"H": [1.08], "C": [1.39, 1.4]}, "height_over_the_clean_face's_outermost_heavy_atom_ang": 2.1, "binding_energy_eV": {"r²SCAN": 289.55, "HSE06": 289.55, "PBEsol": 289.62}, "shifts": [{"from": "free Hacac's C bonded to H and 2 C", "eV": {"r²SCAN": -0.59, "HSE06": -0.61, "PBEsol": -0.62}, "initial-state_part_in_r²SCAN_eV": 0.6, "final-state_part_in_r²SCAN_eV": -1.19}], "in_r²SCAN": {"bader_charge_without_and_with_the_hole_e": [0.16, -1.27], "species'_gain_of_bader_electrons_with_the_hole": 0.17, "correction_for_the_hole's_images_already_included_eV": 2.06}}, {"line": "In 3d5/2", "atom": "In5", "which_is": "surface In bonded to 5 O, and to O of the species", "atoms_like_it_with_itself": 1, "bond_lengths_ang": {"O": [2.11, 2.13, 2.24, 2.27, 2.28], "species O": [2.21]}, "height_over_the_clean_face's_outermost_heavy_atom_ang": -1.6, "binding_energy_eV": {"r²SCAN": 449.98, "HSE06": 450.02, "PBEsol": 449.89}, "shifts": [{"from": "the substrate's own line", "eV": {"r²SCAN": 0.19, "HSE06": 0.2, "PBEsol": 0.17}, "initial-state_part_in_r²SCAN_eV": 0.14, "final-state_part_in_r²SCAN_eV": 0.05}], "in_r²SCAN": {"bader_charge_without_and_with_the_hole_e": [1.94, 2.36], "correction_for_the_hole's_images_already_included_eV": 1.72}}, {"line": "In 3d5/2", "atom": "In6", "which_is": "surface In bonded to 5 O, and to O of the species", "atoms_like_it_with_itself": 1, "bond_lengths_ang": {"O": [2.06, 2.2, 2.27, 2.28, 2.37], "species O": [2.16]}, "height_over_the_clean_face's_outermost_heavy_atom_ang": -1.5, "binding_energy_eV": {"r²SCAN": 450.4, "HSE06": 450.46, "PBEsol": 450.28}, "shifts": [{"from": "the substrate's own line", "eV": {"r²SCAN": 0.61, "HSE06": 0.63, "PBEsol": 0.56}, "initial-state_part_in_r²SCAN_eV": 0.52, "final-state_part_in_r²SCAN_eV": 0.09}], "in_r²SCAN": {"bader_charge_without_and_with_the_hole_e": [1.97, 2.39], "correction_for_the_hole's_images_already_included_eV": 1.72}}, {"line": "O 1s", "atom": "O7", "which_is": "surface O bonded to H and 3 In", "atoms_like_it_with_itself": 1, "bond_lengths_ang": {"H": [0.98], "In": [2.18, 2.2, 2.37]}, "hydrogen_bonds": ["donated to O, 1.86 Å from the H"], "height_over_the_clean_face's_outermost_heavy_atom_ang": -0.9, "binding_energy_eV": {"r²SCAN": 537.53, "HSE06": 537.52, "PBEsol": 537.54}, "shifts": [{"from": "the substrate's own line", "eV": {"r²SCAN": 2.14, "HSE06": 2.15, "PBEsol": 1.95}, "initial-state_part_in_r²SCAN_eV": 1.26, "final-state_part_in_r²SCAN_eV": 0.88}], "in_r²SCAN": {"bader_charge_without_and_with_the_hole_e": [-1.32, -0.88], "correction_for_the_hole's_images_already_included_eV": 1.75}}], "agreement_of_the_functionals": {"shifts_whose_sign_they_agree_on": 8, "shifts_whose_sign_they_disagree_on": 0, "their_mean_span": "0.08 eV, or 10% of the shifts' mean size"}, "clean_face's_top_atoms'_binding_energies_in_r²SCAN_eV": ["In bonded to 4 O and 2 F, 1.2 Å deep: 450.34", "O bonded to 3 In, 0.6 Å deep: 535.25", "In bonded to 5 O and F, 1.3 Å deep: 450.08", "In bonded to 3 O and 3 F, 1.5 Å deep: 450.74", "In bonded to 5 O, 1.2 Å deep: 449.95", "O bonded to 4 In, 2.2 Å deep: 535.10", "O bonded to 4 In, 1.8 Å deep: 535.58", "In bonded to 5 O, 1.5 Å deep: 450.27"], "structure": {"about": "In Å, with z along the outward normal. The atoms with lines are numbered, and the rest of the species and the slab's nearest atoms follow.", "cell_ang": [[14.324, 0.0, 0.0], [-7.162, 12.405, 0.0], [0.0, 0.0, 23.0]], "atoms": ["O1 0.00 0.00 0.00", "C2 -0.06 0.55 1.15", "C3 -1.42 0.92 1.67", "C4 1.07 0.85 1.92", "In5 -1.14 0.72 -1.75", "In6 2.54 0.18 -1.69", "O7 4.53 -0.94 -1.07", "C 2.40 0.72 1.54", "C 3.48 1.19 2.47", "O 2.83 0.20 0.44", "H -2.15 0.16 1.40", "H -1.71 1.86 1.18", "H -1.42 1.08 2.75", "H 0.89 1.30 2.89", "H 4.00 2.02 1.98", "H 3.09 1.52 3.43", "H 4.21 0.39 2.62", "H 4.33 -0.73 -0.13", "O 0.95 1.42 -2.14", "O -1.36 -1.35 -2.11", "O -1.20 2.74 -1.08", "In 4.04 -3.01 -1.54", "O 2.09 -1.95 -1.93", "In 6.00 0.54 -1.77", "O -1.03 0.61 -4.01", "O 4.18 1.65 -2.21", "O 2.47 0.08 -3.96", "O -3.29 1.28 -2.27", "F -3.59 -0.83 -0.16", "F 2.53 3.11 -0.14", "O 7.49 -0.60 -0.82", "O 4.33 -2.52 -3.67", "O 6.01 -3.72 -0.96", "O 5.75 0.11 -3.88", "F 6.10 2.56 -0.48", "In -3.07 3.41 -1.73", "In 0.83 1.58 -4.34", "In -2.99 1.39 -4.48", "In 0.73 3.53 -1.54", "In 0.20 -2.86 -1.82", "In 4.11 1.38 -4.48"]}, "run_times": ["the ground state of a slab in VASP, in PBEsol and then r²SCAN and then HSE06, with its answer to a field (141 atoms): 3,463 s on 16 vCPUs (Intel Xeon).", "a core hole of a slab in VASP, in PBEsol and then r²SCAN and then HSE06, 7 runs (141 atoms): 2,180 to 3,627 s each on 16 vCPUs (AMD EPYC, Intel Xeon)."]}